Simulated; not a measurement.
{"formula": "SrRh6Sb3As", "space_group": "P-6m2", "property": "Mössbauer parameters", "of": {"nucleus": "121Sb"}, "method": {"name": "r²SCAN", "program": "dft", "known_error": "In our tests its isomer shifts missed 16 measured ones by 0.5 mm/s on average, and its quadrupole couplings missed 83 measured ones of various elements, three of them Sb's, by 10% in the median."}, "notes": ["The parameters are for atoms at rest. Velocities are for the γ ray of 37.13 keV. The coupling is eQVzz, for the ground level's tabulated quadrupole moment Q of −543 mb (Stone, IAEA, INDC(NDS)-0833, 2021).", "The isomer shift is against InSb, from the density at the nucleus by a straight line that is fitted to the measured shifts of 16 sites. In our tests that line put InSb itself at +0.47 mm/s, and not at zero. How well it ranks similar crystals hasn't been tested.", "Spin–orbit coupling is left out, which can move the gradients at and beside Sb. In our tests it moved some heavy elements' by next to nothing, and Bi's in Bi₂Se₃ by over half.", "Where the asymmetry is near 1, the signs and Vzz's axis say little."], "structure": {"cell": {"a": 7.515, "c": 3.987}, "sites": [["Sr", "1a", 0, 0, 0], ["Rh", "3j", 0.5286, 0.4714, 0], ["Rh", "3k", 0.2083, 0.7917, 0.5], ["Sb", "3k", 0.809, 0.191, 0.5], ["As", "1c", "1/3", "2/3", 0]], "relaxed_in": "r²SCAN", "starting_structure": "a calculated one from the Open Quantum Materials Database"}, "values": {"sites": {"Sb": {"isomer_shift_mm_per_s": 1.71, "quadrupole_coupling_mm_per_s": -4.89, "Vzz_1e21_V_per_m2": 11.1, "asymmetry": 0.83, "Vzz_axis": "at right angles to c"}}}, "ground_state": {"method": "r²SCAN", "program": "dft", "energy_above_hull_meV_per_atom": 26, "magnetic_order": "none"}, "notes_on_the_results": {"notes": ["By Löwdin's projections, Sb's valence shell holds 1.47 s and 3.30 p electrons, of which the p orbital along the axis of Vzz holds 1.03 electrons, and the two across it 1.13 each on average. These counts move charge from anions to cations, so they compare only between sites with like neighbours, and to about 0.03 electron. In our tests an imbalance of under 0.2 electron followed the gradient poorly. In a few test crystals an s electron was worth about −19 mm/s of shift, and a p electron +1."]}, "run_times": {"this_property": ["r²SCAN single point with electric field gradients (11 atoms, 1,296 k-points): 20 s on 16 vCPUs (AMD EPYC).", "r²SCAN single point with electric field gradients (11 atoms, 637 k-points): 35 s on 4 vCPUs (AMD EPYC).", "r²SCAN single point (11 atoms, 637 k-points): 48 s on 4 vCPUs (AMD EPYC).", "Together these used 11 vCPU-minutes."]}}